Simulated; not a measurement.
{"formula": "Y3NTe3", "space_group": "P2_1/c", "property": "relaxed structure and formation energy", "method": {"name": "r²SCAN+rVV10", "program": "dft", "known_error": "On compounds with a large volume per atom in our tests, it missed measured formation enthalpies by 0.06 eV per atom and volumes by 1.7% on average. Its competing phases and elements may have used any of our builds. Put on one zero, their energies agreed within 0.13 meV per atom in nine of ten, but about one magnetic run in fifty ended in another state."}, "notes": ["A learned potential took the relaxation's first steps, and DFT finished it. No distortion of lower symmetry was looked for, except any that an order of spins or orbitals brings, so the crystal may be unstable against one.", "The values with spin–orbit coupling rest on a further run, with no atom moved. All the others leave it out.", "The hull is built from a list of measured and predicted phases of these elements, in the same method. Most of those were relaxed by a learned potential and then loosely by DFT, which in a few left the potential's cell as it was.", "In our tests the cohesive energies of 22 transition metals missed by 0.4 eV per atom on average, and a compound carries its elements' errors in proportion.", "A label such as Y1 counts that element's sites, in the structure's order.", "Our list of phases has no other structure of this formula, so none was compared.", "The gap in r²SCAN+rVV10 is typically 20 to 30% too narrow, by our tests.", "With spin–orbit coupling a gap in r²SCAN+rVV10 is usually too narrow, so it needn't be nearer the real one than the gap without."], "caution": "Some of these results are doubtful; see the notes after them.", "structure": {"cell": {"a": 8.086, "b": 11.914, "c": 8.629, "beta": 108.86}, "sites": [["Y", "4e", 0.1028, 0.0236, 0.3622], ["Y", "4e", 0.2668, 0.7095, 0.1547], ["Y", "4e", 0.3391, 0.0882, 0.7952], ["N", "4e", 0.1734, 0.5349, 0.1238], ["Te", "4e", 0.0083, 0.234, 0.6871], ["Te", "4e", 0.2757, 0.5202, 0.5862], ["Te", "4e", 0.4536, 0.1916, 0.517]], "relaxed_in": "r²SCAN+rVV10", "before_relaxation": {"source": "a calculated one from the Materials Project", "space_group": "P2_1/c", "cell": {"a": 8.128, "b": 11.981, "c": 8.659, "beta": 108.65}, "sites": [["Y", "4e", 0.1021, 0.0239, 0.3623], ["Y", "4e", 0.266, 0.7093, 0.1527], ["Y", "4e", 0.3382, 0.0878, 0.7946], ["N", "4e", 0.1731, 0.5348, 0.1231], ["Te", "4e", 0.0081, 0.2334, 0.6883], ["Te", "4e", 0.2778, 0.521, 0.5874], ["Te", "4e", 0.4539, 0.1936, 0.5181]]}}, "values": {"formation_energy_eV_per_atom": -1.789, "energy_above_hull_meV_per_atom": 0, "cohesive_energy_eV_per_atom": 5.41, "band_gap_eV": 1.44, "gap_is_direct": true, "least_direct_gap_eV": 1.44, "density_g_per_cm3": 5.6, "volume_Å3_per_atom": 28.1, "magnetic_order": "none", "formation_energy_with_spin_orbit_eV_per_atom": -1.783, "band_gap_with_spin_orbit_eV": 1.28, "least_direct_gap_with_spin_orbit_eV": 1.28, "dimensions_of_bonding": 3, "is_polar": false, "nearest_neighbours_Å": {"Y–N": 2.2, "Y–Te": 3.01}, "neighbours": {"Y1": "2 N at 2.25 and 2.28 Å (84° apart), 4 Te at 3.17 to 3.37 Å and 1 Y at 3.36 Å [YN₂Te₄ trigonal prism; 2 more Te at 4.01 to 4.08 Å]", "Y2 and Y3": "1 N at 2.20 Å and 5 Te at 3.01 to 3.28 Å [YNTe₅ octahedron, uneven bonds, angles 75 to 125°]", "N": "4 Y (2 at 2.20, 1 at 2.25 and 1 at 2.28 Å)", "Te1": "5 Y at 3.04 to 3.23 Å", "Te2": "4 Y at 3.01 to 3.28 Å", "Te3": "5 Y at 3.08 to 3.37 Å"}, "lowest_mixture_of_other_formulas": [{"formula": "Y4N2Te3", "space_group": "Pnna", "share_of_atoms": 0.643, "formation_energy_eV_per_atom": -1.842, "structure_is_by_analogy": true}, {"formula": "Y2Te3", "space_group": "Fddd", "share_of_atoms": 0.357, "formation_energy_eV_per_atom": -1.685, "structure_is_from": "the Materials Project"}], "energy_above_that_mixture_meV_per_atom": -3}, "notes_on_the_results": {"notes": ["Through its 2 N and 4 Te, Y1 shares edges with 7 Y, and corners with 7 Y (Y–Te–Y 116 to 159°). Through its 1 N and 5 Te, Y2 shares a face with 1 Y, edges with 5 Y, and corners with 9 Y (Y–N/Te–Y 102 to 148°). Through its 1 N and 5 Te, Y3 shares a face with 1 Y, edges with 4 Y, and corners with 10 Y (Y–N/Te–Y 102 to 148°).", "The formation energy is relative to hcp Y (ferromagnetic in r²SCAN+rVV10, unlike the real metal; the moments lower that metal by about 40 meV per Y atom), N₂ molecules and trigonal Te.", "The relaxed crystal is itself among the listed phases, one from the Materials Project, and the Materials Project or the COD lists a sample in its space group.", "No moments survive from a start with parallel spins.", "The band gap is direct, at Γ. The conduction bands are as low at the zone-boundary point k = (0.5, 0, 0), to within 0.01 eV. Here k is in the reciprocal axes of the conventional cell.", "Its band edges weren't searched for again with spin–orbit coupling, so its gap with that may be too wide."]}, "run_times": {"relaxation_and_ground_state": ["r²SCAN+rVV10 single point, 2 runs (28 atoms): 12 s (48 k-points) and 17 s (12 k-points, spin-polarised) on 16 vCPUs (AMD EPYC).", "r²SCAN+rVV10 single point (28 atoms, 8 k-points): 21 s on 4 vCPUs (AMD EPYC).", "r²SCAN+rVV10 relaxation (28 atoms, 12 k-points, 5 steps): 17 s on 16 vCPUs (AMD EPYC).", "r²SCAN+rVV10 single point with band energies, 2 runs (28 atoms, 12 k-points): 19 s (bands at 25 k-points) and 26 s (bands at 62 k-points) on 16 vCPUs (AMD EPYC).", "r²SCAN+rVV10+SOC single point with band energies (28 atoms, 8 k-points, bands at 12 k-points): 36 s on 16 vCPUs (AMD EPYC).", "Together these used 35 vCPU-minutes."]}}